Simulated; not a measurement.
{"formula": "Y8S11", "space_group": "Cmcm", "property": "relaxed structure and formation energy", "method": {"name": "r²SCAN", "program": "dft", "known_error": "On compounds other than oxides and halides in our tests, it missed measured formation enthalpies by 0.06 eV per atom and volumes by 1.6% on average. Its competing phases and elements may have used any of our builds. Put on one zero, their energies agreed within 0.13 meV per atom in nine of ten, but about one magnetic run in fifty ended in another state."}, "notes": ["A learned potential took the relaxation's first steps, and DFT finished it. No distortion of lower symmetry was looked for, except any that an order of spins or orbitals brings, so the crystal may be unstable against one.", "The hull is built from a list of measured and predicted phases of these elements, in the same method. Most of those were relaxed by a learned potential and then loosely by DFT, which in a few left the potential's cell as it was.", "In our tests the cohesive energies of 22 transition metals missed by 0.4 eV per atom on average, and a compound carries its elements' errors in proportion.", "The states at the Fermi level are averaged over about 0.1 eV.", "A label such as Y1 counts that element's sites, in the structure's order.", "The formation energy is relative to hcp Y (ferromagnetic in r²SCAN, unlike the real metal; the moments lower that metal by about 40 meV per Y atom) and orthorhombic S₈.", "Our list of phases has no other structure of this formula, so none was compared."], "values": {"formation_energy_eV_per_atom": -2.389, "energy_above_hull_meV_per_atom": 4, "cohesive_energy_eV_per_atom": 5.83, "band_gap_eV": 0.0, "states_at_fermi_level_per_eV_per_atom": 0.15, "unenhanced_sommerfeld_coefficient_mJ_per_K2_per_mol_of_atoms": 0.34, "density_g_per_cm3": 4.06, "volume_Å3_per_atom": 22.91, "magnetic_order": "none", "dimensions_of_bonding": 3, "is_polar": false, "nearest_neighbours_Å": {"Y–S": 2.69}, "neighbours": {"Y1, Y3 and Y4": "6 S at 2.69 to 2.81 Å [YS₆ octahedron, angles 84 to 97°]", "Y2": "8 S (2 at 2.73, 4 at 2.86 and 2 at 3.41 Å)", "Y5": "7 S at 2.76 to 2.94 Å", "S1 and S2": "4 Y at 2.69 to 2.76 Å", "S3 and S5": "5 Y at 2.74 to 2.91 Å", "S4": "5 Y (2 at 2.78, 1 at 2.81 and 2 at 2.94 Å)", "S6": "5 Y (4 at 2.69 and 1 at 3.41 Å)"}, "shortest_distances_of_other_pairs_Å": {"Y–Y": 3.78}, "lowest_mixture_of_other_formulas": [{"formula": "Y3S4", "space_group": "C2/m", "share_of_atoms": 0.737, "formation_energy_eV_per_atom": -2.388, "structure_is_by_analogy": true}, {"formula": "Y2S3", "space_group": "Ia-3", "share_of_atoms": 0.263, "formation_energy_eV_per_atom": -2.408, "structure_is_by_analogy": true}], "energy_above_that_mixture_meV_per_atom": 4}, "structure": {"cell": {"a": 3.809, "b": 12.891, "c": 35.456}, "sites": [["Y", "4a", 0, 0, 0], ["Y", "4c", 0, 0.4897, 0.25], ["Y", "8f", 0, 0.0194, 0.6328], ["Y", "8f", 0, 0.2394, 0.1829], ["Y", "8f", 0, 0.2577, 0.558], ["S", "4c", 0, 0.1417, 0.25], ["S", "8f", 0, 0.0903, 0.0685], ["S", "8f", 0, 0.1155, 0.7033], ["S", "8f", 0, 0.3349, 0.1117], ["S", "8f", 0, 0.3534, 0.0162], ["S", "8f", 0, 0.3976, 0.663]], "relaxed_in": "r²SCAN", "before_relaxation": {"source": "a guess, made by putting other elements into another crystal's structure, and relaxing or resizing it with learned potentials", "space_group": "Cmcm", "cell": {"a": 3.807, "b": 12.87, "c": 35.557}, "sites": [["Y", "4a", 0, 0, 0], ["Y", "4c", 0, 0.4926, 0.25], ["Y", "8f", 0, 0.0219, 0.6331], ["Y", "8f", 0, 0.2411, 0.1829], ["Y", "8f", 0, 0.2582, 0.5592], ["S", "4c", 0, 0.1438, 0.25], ["S", "8f", 0, 0.0904, 0.0687], ["S", "8f", 0, 0.1154, 0.7036], ["S", "8f", 0, 0.3346, 0.1112], ["S", "8f", 0, 0.3531, 0.016], ["S", "8f", 0, 0.3978, 0.6632]]}}, "notes_on_the_results": {"notes": ["Through its 6 to 8 S, each Y shares faces with 0 to 2 Y, edges with 6 to 10 Y, and corners with 4 to 8 Y.", "The Y₂S₃ in the mixture lies 9 meV per atom below a measured form, which is in space group P2_1/m (COD 4030479).", "The relaxed crystal is itself among the listed phases, one built by analogy with a form of Tm₈S₁₁.", "No lower state came from starting with parallel spins.", "Its Fermi level lies about 1.3 eV above a gap of about 1.3 eV, with 4 electrons between them for every 38 atoms."]}, "run_times": {"relaxation_and_ground_state": ["The learned potential PET-MAD, first guess at the structure, which DFT may not use (38 atoms): 10 s on 4 vCPUs (Intel Xeon).", "r²SCAN single point, 5 runs (38 atoms): from 10 s (20 k-points, spin-polarised) to 57 s (108 k-points) on 16 vCPUs, summing to 2.4 min.", "r²SCAN relaxation (38 atoms, 60 k-points, 5 steps): 70 s on 16 vCPUs (Intel Xeon).", "r²SCAN single point with band energies (38 atoms, 60 k-points, bands at 76 k-points): 58 s on 16 vCPUs (Intel Xeon).", "Together these used 73 vCPU-minutes."]}}